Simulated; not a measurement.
{"formula": "Ca2MnB10", "space_group": "Pbam", "property": "magnetic ground state among collinear orders", "method": {"name": "r²SCAN", "program": "dft", "known_error": "On metals of V to Ni other than oxides and halides in our tests, it told rightly whether a magnet has a net moment or is an antiferromagnet in 82 of 96, made strong magnets' net moments 14% too large on average, and gave moments to 13 of 22 that have no magnetic order. Its competing phases and elements may have used any of our builds. Put on one zero, their energies agreed within 0.13 meV per atom in nine of ten, but about one magnetic run in fifty ended in another state."}, "notes": ["The moments are spins alone, and a site's is that within a sphere whose radius is about 0.4 of its atom's shortest bond.", "Plain r²SCAN's moments in the antiferromagnetic metals that we tested were about right where the measured ones are large, but 1 to 2 μB too high where those are about 2 μB or less. Plain r²SCAN also gives moments, small or large, to many metals that have no magnetic order."], "caution": "Some of these results are doubtful; see the notes after them.", "values": {"magnetic_order": "antiferromagnetic", "kind_of_order_is_decided_in_this_method": true, "net_moment_μB_per_formula_unit": 0.0, "site_moments_μB": {"Mn": [2.66, -2.66]}, "list_of_orders": [{"order": "the ground state's order (spins opposed in none of the Mn–Mn pairs at 4.18 Å, none at 5.68 Å and all at 6.33 Å)", "energy_meV_per_magnetic_atom": -12.8}, {"order": "spins opposed in none of the Mn–Mn pairs at 4.18 Å, all at 5.68 Å and half at 6.33 Å", "energy_meV_per_magnetic_atom": -9.2}, {"order": "spins opposed in none of the Mn–Mn pairs at 4.18 Å, none at 5.68 Å and half at 6.33 Å", "energy_meV_per_magnetic_atom": -6.0}, {"order": "parallel spins", "energy_meV_per_magnetic_atom": 0}, {"order": "spins opposed in all of the Mn–Mn pairs at 4.18 Å, none at 5.68 Å and none at 6.33 Å", "energy_meV_per_magnetic_atom": 0.2}]}, "structure": {"cell": {"a": 5.675, "b": 11.322, "c": 4.181}, "sites": [["Ca", "4g", 0.1865, 0.3596, 0], ["Mn", "2b", 0, 0, 0.5], ["B", "4h", 0.0399, 0.189, 0.5], ["B", "4h", 0.1227, 0.5432, 0.5], ["B", "4h", 0.154, 0.6981, 0.5], ["B", "8i", 0.2084, 0.1161, 0.2009]], "relaxed_in": "r²SCAN", "starting_structure": "a calculated one from the Alexandria database"}, "ground_state": {"method": "r²SCAN", "program": "dft", "energy_above_hull_meV_per_atom": 58}, "notes_on_the_results": {"notes": ["By their coarse meshes of k-points, the list's energies can be several meV off.", "Spins are parallel out to 5.68 Å, and opposed in all of the Mn–Mn pairs at 6.33 Å and in none at 7.05 Å. The spins form alternating (010) layers, 5.7 Å apart.", "This is the lowest state found from 14 collinear starts. The list's distances and energies, per Mn, are from rougher runs with fewer k-points, on the structure relaxed from parallel spins. With the full k-points, and relaxed only where that promised a gain, this state lies 14.1 meV per Mn below parallel spins. Relaxing this order promised next to no gain, so its structure is the one to which the parallel start relaxed. The list leaves out further states, from +1.9 up."]}}